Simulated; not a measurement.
{"formula": "Pa2Os3Si", "space_group": "R-3m", "property": "plasma frequency and Fermi velocity", "method": {"name": "r²SCAN", "program": "The DFT code and BoltzTraP2 26.3.1", "known_error": "In our tests on 28 metals, its plasma frequencies missed the measured ones by 13% in the median and were mostly too high, most of all in the magnets Fe and FeSn, at 1.7 and 2.6 times the measured."}, "notes": ["BoltzTraP2 interpolated the bands from 580 irreducible k-points. The sums over the Fermi surface are at 300 K, without spin–orbit coupling. The plasma frequency is Drude's, unscreened. All electrons are taken to have one mean free path λ, which isn't calculated. Correlations that make electrons heavier are left out.", "In reality an actinide's 5f bands are much changed by spin–orbit coupling and by correlation, which are left out, so these figures are only a rough guide wherever those bands reach the Fermi level.", "The remaining notes are on the crystal's structure and ground state.", "Few compounds of Pa have been made, so a missing competing phase is likelier than usual.", "DFT can miss strong correlation in the 5f bands of protactinium, so the real states at the Fermi level may be quite different."], "structure": {"cell": {"a": 5.601, "c": 11.507}, "sites": [["Pa", "6c", 0, 0, 0.3756], ["Os", "9d", 0.5, 0, 0.5], ["Si", "3a", 0, 0, 0]], "relaxed_in": "r²SCAN", "starting_structure": "a calculated one from the Alexandria database"}, "values": {"plasma_frequency_eV": 3.02, "rms_fermi_velocity_1e5_m_per_s": 2.35, "resistivity_times_mean_free_path_1e-16_ohm_m2": 15.0, "lowest_plasma_frequency_eV": 2.58, "highest_plasma_frequency_eV": 3.75, "resistivity_times_mean_free_path_along_best_axis_1e-16_ohm_m2": 11.0, "resistivity_times_mean_free_path_along_worst_axis_1e-16_ohm_m2": 18.3}, "ground_state": {"method": "r²SCAN", "program": "dft", "energy_above_hull_meV_per_atom": 22, "magnetic_order": "none"}, "notes_on_the_results": {"notes": ["The plasma frequency is 2.58 eV in the ab plane and 3.75 along c, with a root mean square of 3.02. On their own k-mesh, these sums have 1.10 states per eV and atom at the Fermi level.", "The resistivity times λ is 18.3 × 10⁻¹⁶ Ω m² in the ab plane and 11.0 along c, with a harmonic mean of 15.0."]}, "run_times": {"this_property": ["r²SCAN single point with band energies, 2 runs (6 atoms, 484 k-points): 15 s (bands at 85 k-points) and 20 s (bands at 231 k-points) on 4 vCPUs (Intel Xeon).", "r²SCAN single point with band energies, 3 runs (6 atoms, 484 k-points): from 9 s to 18 s (both of those: bands at 320 k-points) on 16 vCPUs (Intel Xeon), summing to 38 s.", "BoltzTraP2, band interpolation and Boltzmann transport, 3 runs (6 atoms, 6 bands): from 3 s (85 irreducible k-points) to 4 s (580 irreducible k-points) on 4 vCPUs (Intel Xeon), summing to 10 s.", "Together these used 13 vCPU-minutes."]}}